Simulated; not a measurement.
{"material": "amorphous Si₇₀Al₃₀ oxynitride with 20% N", "family": "silicate glasses and oxynitrides", "design": {"base": "Si", "second": "Al", "second_percent": 30, "third": null, "third_percent": 0, "fourth": null, "fourth_percent": 0, "nitrogen": 20}, "nominal_atomic_percent": {"Al": 11.19, "N": 12.54, "O": 50.17, "Si": 26.1}, "method": "One cell of this glass, which learned potentials quenched from the melt and DFT then relaxed. One cell's values scatter about the glass's. Springs kept the hot anions from pairing. So fast a quench leaves more disorder than a real glass has, and the composition may really crystallise or unmix. VASP then calculated the cells in r²SCAN+rVV10 at one k-point, without spin. A cell counts as relaxed if no force is over 0.15 eV/Å. A learned potential proposes how the ions follow a strain or a field, and directions in which it slides are pinned. That can leave one cell's modulus a fifth too high. The moduli are Voigt's averages, an upper bound. Neighbours are counted within 1.32 times the cation's usual distance to its three nearest anions, and their means are over the cations. The mean bond length averages each kind of bond's median. The formation energy is from the elements' crystals and molecules, whose runs had their own cutoff and k-meshes, with no correction. The electrons' responses are plain r²SCAN's. The spectrum is of independent electrons on a finer mesh, with the empty bands raised by HSE06's shift. Tauc's line is fitted where α is 30,000 to 200,000 per cm, and no gap is given where it ends well below the cells' lowest transitions. The index is at 633 nm, from ε∞ in a finite field, with that spectrum's dispersion.", "check_against_measurements": {"summary": "Against measurements on dense films and bulk glasses of oxides and oxynitrides, this method's mean error, and its root-mean-square error in a change, were: density 1% low and 5% (45 cases); Young's modulus 18% low and 21% (29 cases); index 1% high and 3% (34 cases); dielectric constant κ 3% low and 37% (76 cases); Tauc gap 13% low and 23% (31 cases, and 1 with no value). Over amorphous materials of all sorts, they were 1% high and 2% for 50 bond lengths, and 1% high and 13% for 53 coordination numbers. No formation energy or thermal conductivity was compared.", "properties": {"density": {"bar": "met", "least_change_taken_as_resolved": "12%"}, "Young's modulus": {"bar": "missed, with an error in a change of 21% (23% among films), against a bar of 11% and 64% for predicting no change", "least_change_taken_as_resolved": "26%"}, "refractive index": {"bar": "missed, with an error in a change of 4.1% among films, against a bar of 3.5% and 19% for predicting no change", "least_change_taken_as_resolved": "7%"}, "dielectric constant κ": {"bar": "missed, with an error in a change of 37% (45% among films), against a bar of 15% and 90% for predicting no change", "least_change_taken_as_resolved": "57%"}, "Tauc gap": {"bar": "missed, with an error in a change of 23%, against a bar of 9% and 39% for predicting no change", "least_change_taken_as_resolved": "26%"}, "mean bond length": {"bar": "missed, with an error in a change of 2.7% among films, against a bar of 2% and 22% for predicting no change", "least_change_taken_as_resolved": "4%"}, "mean coordination number": {"bar": "missed, with an error in a change of 13% (15% among films), against a bar of 10% and 69% for predicting no change", "least_change_taken_as_resolved": "17%"}}}, "atoms_in_the_cell": {"Al": 11, "N": 13, "O": 51, "Si": 27}, "density_g_per_cm3": 2.854, "youngs_modulus_gpa": 128.708, "mean_coordination": 4.132, "mean_bond_length_angstrom": 1.706, "formation_energy_ev_per_atom": -2.567, "bulk_modulus_gpa": 79.75, "shear_modulus_gpa": 52.277, "failures": [], "structure_from_the_learned_potential": {"cubic_cell_side_angstrom": 10.641, "positions_angstrom": {"Al": [[1.593, 5.993, 2.136], [2.329, 10.64, 10.391], [5.604, 9.647, 4.832], [9.421, 7.975, 4.936], [10.394, 1.376, 5.279], [5.012, 10.062, 1.026], [3.384, 3.329, 3.208], [10.203, 7.355, 0.942], [0.735, 3.634, 3.685], [3.87, 6.431, 4.725], [8.742, 3.728, 5.479]], "N": [[4.118, 8.73, 1.896], [4.13, 7.043, 10.251], [6.022, 8.645, 0.111], [1.634, 7.328, 8.488], [1.298, 0.585, 5.843], [5.904, 9.395, 6.63], [8.443, 6.75, 3.848], [8.337, 7.273, 0.567], [6.048, 6.547, 2.071], [7.99, 9.246, 8.76], [0.071, 9.563, 7.881], [2.097, 9.733, 3.636], [0.013, 7.038, 6.022]], "O": [[6.646, 8.599, 3.883], [8.613, 3.457, 9.501], [9.612, 6.892, 8.477], [1.94, 1.374, 0.786], [5.939, 3.107, 8.918], [10.45, 2.945, 6.236], [4.33, 4.506, 4.163], [6.715, 4.919, 10.542], [2.287, 8.982, 10.431], [10.437, 5.802, 2.071], [2.864, 6.453, 6.118], [6.642, 0.441, 4.703], [8.122, 4.855, 1.966], [5.795, 6.182, 4.9], [2.319, 2.853, 7.313], [1.915, 4.273, 2.542], [1.579, 6.532, 0.471], [6.01, 0.37, 2.012], [8.083, 10.222, 0.597], [4.071, 0.588, 0.107], [0.144, 1.978, 3.468], [9.431, 1.014, 9.066], [10.407, 8.499, 10.283], [8.185, 7.724, 6.447], [1.769, 3.991, 5.013], [3.197, 2.885, 9.793], [1.863, 0.741, 8.752], [8.674, 5.036, 6.657], [2.728, 6.835, 3.246], [0.994, 5.048, 7.349], [6.193, 7.344, 8.314], [4.577, 9.469, 8.787], [2.855, 1.809, 3.873], [2.873, 9.623, 7.171], [8.752, 0.072, 6.597], [10.026, 9.488, 4.282], [0.548, 2.982, 9.226], [8.469, 1.283, 2.492], [4.21, 8.22, 4.523], [10.053, 2.251, 0.768], [7.065, 1.979, 6.932], [9.781, 4.348, 4.043], [4.087, 0.011, 5.303], [4.653, 1.169, 7.572], [4.127, 2.915, 1.681], [0.043, 10.554, 1.95], [7.139, 3.94, 4.69], [0.465, 8.062, 2.321], [7.066, 2.144, 0.42], [5.19, 3.723, 6.467], [8.728, 1.936, 5.03]], "Si": [[0.099, 8.075, 8.774], [6.748, 7.042, 3.662], [0.486, 9.473, 3.073], [2.44, 7.421, 10.027], [4.476, 10.167, 7.239], [2.626, 0.429, 4.68], [7.33, 5.927, 1.022], [5.62, 2.478, 7.47], [7.38, 0.859, 1.384], [9.182, 10.341, 8.155], [1.477, 6.557, 6.91], [5.018, 7.535, 1.106], [7.046, 8.486, 7.465], [9.798, 2.41, 9.811], [3.203, 8.49, 3.269], [5.713, 4.457, 5.1], [2.002, 2.432, 8.821], [5.157, 8.08, 9.328], [9.313, 6.452, 6.956], [1.234, 3.726, 6.492], [9.15, 5.471, 3.035], [10.026, 1.362, 2.11], [7.618, 0.997, 5.773], [7.774, 8.79, 10.497], [3.401, 2.075, 0.567], [7.065, 3.407, 10.033], [1.478, 10.387, 7.312]]}}, "structure_relaxed_by_dft": {"cubic_cell_side_angstrom": 10.61, "positions_angstrom": {"Al": [[1.589, 5.952, 2.126], [2.326, 0.009, 10.37], [5.588, 9.616, 4.806], [9.385, 7.965, 4.908], [10.333, 1.321, 5.281], [5.004, 10.03, 0.997], [3.39, 3.318, 3.201], [10.185, 7.308, 0.943], [0.74, 3.596, 3.669], [3.863, 6.414, 4.703], [8.723, 3.708, 5.459]], "N": [[4.095, 8.709, 1.87], [4.11, 7.011, 10.218], [6.016, 8.601, 0.114], [1.616, 7.302, 8.459], [1.297, 0.58, 5.836], [5.9, 9.377, 6.605], [8.428, 6.725, 3.828], [8.317, 7.235, 0.574], [6.025, 6.518, 2.079], [7.965, 9.225, 8.733], [0.068, 9.545, 7.872], [2.083, 9.705, 3.626], [0.011, 7.028, 5.991]], "O": [[6.652, 8.584, 3.874], [8.579, 3.476, 9.476], [9.571, 6.875, 8.45], [1.955, 1.377, 0.814], [5.906, 3.096, 8.901], [10.418, 2.914, 6.22], [4.321, 4.512, 4.148], [6.666, 4.91, 10.52], [2.265, 8.961, 10.392], [10.41, 5.755, 2.053], [2.86, 6.44, 6.096], [6.596, 0.458, 4.672], [8.093, 4.812, 1.964], [5.786, 6.176, 4.902], [2.333, 2.86, 7.29], [1.921, 4.237, 2.522], [1.547, 6.528, 0.473], [5.984, 0.356, 2.013], [8.069, 10.193, 0.598], [4.075, 0.601, 0.081], [0.154, 1.939, 3.465], [9.402, 1.03, 9.046], [10.353, 8.478, 10.267], [8.168, 7.711, 6.414], [1.766, 3.989, 4.993], [3.191, 2.907, 9.778], [1.857, 0.752, 8.738], [8.643, 5.014, 6.635], [2.721, 6.808, 3.224], [0.976, 5.035, 7.321], [6.19, 7.31, 8.282], [4.584, 9.433, 8.759], [2.867, 1.802, 3.87], [2.865, 9.576, 7.172], [8.749, 0.1, 6.568], [9.978, 9.505, 4.275], [0.55, 2.999, 9.194], [8.446, 1.278, 2.492], [4.213, 8.199, 4.49], [10.03, 2.268, 0.77], [7.037, 1.972, 6.917], [9.76, 4.318, 4.032], [4.068, 10.6, 5.311], [4.619, 1.17, 7.558], [4.157, 2.915, 1.687], [0.038, 10.511, 1.913], [7.121, 3.928, 4.662], [0.43, 8.018, 2.351], [7.04, 2.138, 0.423], [5.171, 3.724, 6.452], [8.69, 1.934, 4.993]], "Si": [[0.088, 8.058, 8.758], [6.739, 7.024, 3.652], [0.474, 9.452, 3.06], [2.428, 7.399, 9.988], [4.462, 10.137, 7.208], [2.612, 0.427, 4.68], [7.306, 5.9, 1.028], [5.59, 2.475, 7.453], [7.354, 0.854, 1.388], [9.156, 10.324, 8.139], [1.466, 6.541, 6.877], [4.996, 7.499, 1.107], [7.032, 8.461, 7.437], [9.769, 2.432, 9.783], [3.19, 8.469, 3.244], [5.704, 4.455, 5.088], [2.006, 2.443, 8.796], [5.148, 8.038, 9.301], [9.29, 6.428, 6.927], [1.228, 3.71, 6.469], [9.126, 5.437, 3.025], [10.001, 1.355, 2.098], [7.582, 1.003, 5.742], [7.774, 8.753, 10.472], [3.416, 2.085, 0.572], [7.032, 3.405, 10.01], [1.478, 10.355, 7.302]]}}, "run_times": ["melt and quench on the learned potential PET-MAD-S 1.6 (with VASP's single points, to correct its pressure), 6 runs (99 to 102 atoms): 4,053 to 7,033 s each on 4 vCPUs (AMD EPYC).", "r²SCAN+rVV10 relaxation in VASP, 6 runs (99 to 102 atoms): 132 to 556 s each on 16 vCPUs (AMD EPYC, Intel Xeon).", "r²SCAN response to a field in VASP, 4 runs (99 to 102 atoms): 848 to 1,793 s each on 16 vCPUs (AMD EPYC, Intel Xeon).", "r²SCAN response to a field in VASP (again, by damped steps, as the Born charges had missed their sum rule), 2 runs (102 atoms): 1,173 to 4,031 s each on 16 vCPUs (AMD EPYC).", "r²SCAN+rVV10 force constants in VASP, 4 runs (99 to 102 atoms): 459 to 574 s each on 16 vCPUs (AMD EPYC, Intel Xeon).", "r²SCAN+rVV10 elastic constants in VASP, 6 runs (99 to 102 atoms): 558 to 1,113 s each on 16 vCPUs (AMD EPYC, Intel Xeon).", "HSE06 levels in VASP, 4 runs (99 to 102 atoms): 126 to 255 s each on 16 vCPUs (AMD EPYC).", "r²SCAN optical spectrum in VASP, 4 runs (99 to 102 atoms): 358 to 476 s each on 16 vCPUs (AMD EPYC, Intel Xeon)."]}